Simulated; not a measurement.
{"formula": "CsHgHF6", "space_group": "Cm", "property": "Bader charges", "method": {"name": "r²SCAN, with Bader's analysis of the density", "program": "our DFT code", "known_error": "In our tests on over 100 crystals, our DFT code's and VASP's mean charges of an element differed by 0.01 e in the median, and by about 0.3 e at most, in perchlorates, where our DFT code's match a calculation with all the electrons."}, "notes": ["Sites are numbered by element in the order of the structure's list, and are given only where an element's atoms differ by 0.05 e or more.", "A Bader charge is not an oxidation state: in a salt it's usually smaller, and in an alloy it also counts how the atoms share the space.", "Our own script averages the atoms' charges, and gives any maximum of the density on a bond between two like atoms of a non-metal or metalloid to those atoms.", "The values leave out spin–orbit coupling."], "values": {"mean_charges_e": {"Cs": 0.96, "Hg": 1.91, "H": 0.74, "F": -0.6}, "charges_of_unlike_sites_e": {"F1": -0.5, "F2": -0.53, "F3": -0.51, "F4": -0.5, "F5": -0.8, "F6": -0.77}, "mean_basin_volumes_Å3": {"Cs": 34.9, "Hg": 14.3, "H": 0.9, "F": 16.0}}, "structure": {"cell": {"a": 9.343, "b": 4.911, "c": 6.474, "beta": 96.86}, "sites": [["Cs", "2a", 0, 0, 0], ["Hg", "2a", 0.3337, 0, 0.5358], ["H", "2a", 0.7414, 0, 0.3005], ["F", "2a", 0.1305, 0, 0.4432], ["F", "2a", 0.2932, 0, 0.8219], ["F", "2a", 0.3767, 0, 0.2515], ["F", "2a", 0.5348, 0, 0.6424], ["F", "2a", 0.6901, 0, 0.155], ["F", "2a", 0.8224, 0, 0.4898]], "relaxed_in": "r²SCAN", "starting_structure": "a calculated one from the Alexandria database"}, "ground_state": {"method": "r²SCAN", "program": "our DFT code", "energy_above_hull_meV_per_atom": 0, "magnetic_order": "none"}, "notes_on_the_results": {"notes": ["The remaining notes are on the crystal's structure and ground state.", "At its size, the gap in r²SCAN is typically 20 to 40% too narrow, by our tests, and can be under half the real one."]}, "run_times": {"this_property": ["Our DFT code, r²SCAN single point with Bader charges (9 atoms, 288 k-points): 19 s on 4 vCPUs (AMD EPYC)."]}}